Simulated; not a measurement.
{"material": "Cu(111) on TaN(10−11) (ε-TaN structure)", "family": "metal films on conducting carbides and nitrides", "design": {"metal": "Cu(111)", "substrate": "epsilon-TaN(10-11)"}, "interface": "Cu(111) on TaN(10−11) (ε-TaN structure)", "metal_structure": "fcc", "model": "A clean film on a clean face, at 0 K. It is strained to a common cell with at least six of its atoms to a layer, and never to a smaller one or a multiple of that, even where the two lattices match, so it usually meets the face at many different sites. The work of adhesion is the work to part them, or twice the metal's surface energy if that is less. The contact angle follows from it by the Young–Dupré equation.", "method": "r²SCAN+rVV10 with PAW at 450 eV, in the DFT code. The learned potential PET-MAD searched for the face's reconstruction and the film's placing, and DFT relaxed the lowest that it found, with the ceramic's lower half held and the film's outer layers rigid. There is no dipole correction. Each material's crystal and surface energy, and an insulator's band edges, were calculated once beforehand, and aren't among this design's timed runs.", "check_against_measurements": {"summary": "The work of adhesion was compared with published wetting, mostly read at second hand (Samsonov 1980, Xiao 1996, Nicholas 1998, Frage 2002, and others). Nearly all is of liquid drops, whose works were divided by 0.78, the median ratio of the liquids' measured tensions to the calculated surface energies. Only six pairs on these crystals were scored, too few for a verdict. Changes between Ag, Cu, Co and Ni on TiN were 0.89 J/m² off, against 1.68 for predicting none. The one change of substrate was 2.7 J/m² off, against a single doubtful angle for Co on ZrN, so the least change is supported only for a change of metal. On TiN and TiC, Ag, Cu, Co and Sn came out 0.5 to 1.2 J/m² too high. Pairs that reacted in the laboratory or were disputed were left out, though some are allowed here, such as Co on TiC. The angle was not scored, and the height is unchecked. Those six are all on the rock salt structure. Two that were found later, Cu on Mo₂C and Ag on Ti₂SnC, were missed by 0.1 and 0.2 J/m². The second was calculated to wet fully, so its value is just twice silver's surface energy. The other structures are unchecked, as are films of Sb, Bi and compounds.", "properties": {"work of adhesion": {"bar": "missed, with an error in a change of 1.30 J/m² where at most 0.45 was allowed, on 4 independent changes where 8 were needed", "least_change_taken_as_resolved": "1.5 J/m²"}}}, "known_limit": "The work to part is the strained film's, while the metal's surface energy is the unstrained one. The contact angle, the cap on the work of adhesion and any interface energy therefore mix the two, and may be biased where the strain changes the film's area by over 5%, as it does in this cell. The size of that bias wasn't calculated.", "work_of_adhesion_J_per_m2": 2.81, "work_to_part_J_per_m2": 2.81, "work_to_part_before_sides_relax_J_per_m2": 3.19, "work_to_part_by_PET_MAD_J_per_m2": 2.17, "given_back_as_sides_relax_J_per_m2": {"film": 0.18, "ceramic": 0.2}, "contact_angle_degrees": 59, "metal_surface_energy_J_per_m2": 1.85, "ceramic_surface_energy_mean_of_both_faces_J_per_m2": 2.94, "first_layer_above_highest_ceramic_atom_angstrom": 1.59, "first_layer_to_nearest_ceramic_atom": {"Cu–N": {"least_angstrom": 1.88, "mean_angstrom": 2.6, "film_atoms": 19, "film_atoms_near_the_least": 6, "near_means_within_angstrom": 0.35}, "Cu–Ta": {"least_angstrom": 2.46, "mean_angstrom": 2.74, "film_atoms": 19, "film_atoms_near_the_least": 14, "near_means_within_angstrom": 0.35}}, "in_the_top_angstrom_of_a_cell_of_the_bare_face": "2 N and 2 Ta", "area_angstrom2": 111.1, "film_principal_strains": [0.0638, 0.0008], "angle_as_laid_between_film_shortest_in_plane_bond_and_face_shortest_repeat_degrees": 12.9, "k_mesh": [3, 2, 1], "crystals": ["TaN is indexed in P-62m, with a = 5.189 Å, c = 2.904 Å, as DFT relaxed it. It started from the Crystallography Open Database's entry 2106407, which PET-MAD relaxed first."], "structure_relaxed_by_PET_MAD": {"cell_angstrom": [[-8.21, 4.669, 0.0], [-7.365, -9.338, 0.0], [0.0, 0.0, 27.862]], "elements": ["N", "N", "N", "N", "Ta", "Ta", "Ta", "Ta", "Ta", "Ta", "Ta", "Ta", "N", "N", "N", "N", "Ta", "Ta", "Ta", "Ta", "N", "N", "N", "N", "N", "N", "N", "N", "Ta", "Ta", "Ta", "Ta", "Ta", "Ta", "Ta", "Ta", "N", "N", "N", "N", "Ta", "Ta", "Ta", "Ta", "N", "N", "N", "N", "N", "N", "N", "N", "Ta", "Ta", "Ta", "Ta", "Ta", "Ta", "Ta", "Ta", "N", "N", "N", "N", "Ta", "Ta", "Ta", "Ta", "N", "N", "N", "N", "N", "N", "N", "N", "Ta", "Ta", "Ta", "Ta", "Ta", "Ta", "Ta", "Ta", "N", "N", "N", "N", "Ta", "Ta", "Ta", "Ta", "N", "N", "N", "N", "Cu", "Cu", "Cu", "Cu", "Cu", "Cu", "Cu", "Cu", "Cu", "Cu", "Cu", "Cu", "Cu", "Cu", "Cu", "Cu", "Cu", "Cu", "Cu", "Cu", "Cu", "Cu", "Cu", "Cu", "Cu", "Cu", "Cu", "Cu", "Cu", "Cu", "Cu", "Cu", "Cu", "Cu", "Cu", "Cu", "Cu", "Cu", "Cu", "Cu", "Cu", "Cu", "Cu", "Cu", "Cu", "Cu", "Cu", "Cu", "Cu", "Cu", "Cu", "Cu", "Cu", "Cu", "Cu", "Cu", "Cu", "Cu", "Cu", "Cu", "Cu", "Cu", "Cu", "Cu", "Cu", "Cu", "Cu", "Cu", "Cu", "Cu", "Cu", "Cu", "Cu", "Cu", "Cu", "Cu"], "positions_angstrom": [[-9.774, -2.95, 5.5], [-7.51, -7.619, 5.5], [-6.091, 1.719, 5.5], [-3.827, -2.95, 5.5], [-5.712, -2.812, 6.058], [-11.659, -2.812, 6.058], [-9.395, -7.481, 6.058], [-7.976, 1.857, 6.058], [-8.869, -1.421, 6.386], [-6.605, -6.09, 6.386], [-12.552, -6.09, 6.386], [-2.923, -1.421, 6.386], [-7.35, -4.224, 6.328], [-13.296, -4.224, 6.328], [-3.667, 0.445, 6.328], [-9.614, 0.445, 6.328], [-9.414, -4.6, 6.712], [-15.36, -4.6, 6.712], [-5.731, 0.069, 6.712], [-11.678, 0.069, 6.712], [-7.045, -1.648, 7.314], [-12.992, -1.648, 7.314], [-10.728, -6.317, 7.314], [-9.309, 3.021, 7.314], [-5.132, -3.621, 7.854], [-11.078, -3.621, 7.854], [-8.814, -8.29, 7.854], [-7.396, 1.048, 7.854], [-7.23, -3.505, 8.384], [-13.176, -3.505, 8.384], [-3.547, 1.164, 8.384], [-9.494, 1.164, 8.384], [-10.199, -2.048, 8.793], [-7.935, -6.717, 8.793], [-6.516, 2.621, 8.793], [-4.252, -2.048, 8.793], [-11.096, -0.227, 8.791], [-8.832, -4.896, 8.791], [-14.778, -4.896, 8.791], [-5.149, -0.227, 8.791], [-7.224, -0.623, 9.193], [-4.96, -5.292, 9.193], [-10.907, -5.292, 9.193], [-1.278, -0.623, 9.193], [-8.424, -2.334, 9.752], [-6.16, -7.003, 9.752], [-4.741, 2.336, 9.752], [-2.477, -2.334, 9.752], [-6.553, -4.297, 10.29], [-12.498, -4.291, 10.291], [-2.87, 0.37, 10.296], [-8.821, 0.376, 10.291], [-8.64, -4.188, 10.847], [-14.586, -4.19, 10.857], [-4.957, 0.479, 10.857], [-10.91, 0.482, 10.866], [-5.682, -2.75, 11.266], [-11.626, -2.743, 11.266], [-9.356, -7.424, 11.264], [-7.939, 1.914, 11.275], [-6.549, -0.924, 11.259], [-12.498, -0.923, 11.274], [-10.227, -5.601, 11.247], [-8.814, 3.734, 11.245], [-8.649, -1.296, 11.64], [-6.386, -5.976, 11.646], [-12.327, -5.975, 11.629], [-2.7, -1.307, 11.65], [-9.844, -3.004, 12.184], [-7.589, -7.689, 12.206], [-6.154, 1.658, 12.203], [-3.91, -3.013, 12.211], [-10.232, -0.257, 12.797], [-7.954, -4.946, 12.754], [-13.903, -4.939, 12.776], [-4.27, -0.261, 12.774], [-6.412, -0.228, 13.324], [-4.178, -4.898, 13.347], [-10.081, -4.918, 13.298], [-0.488, -0.252, 13.294], [-7.076, -3.37, 13.753], [-13.002, -3.375, 13.783], [-3.363, 1.292, 13.791], [-9.275, 1.296, 13.76], [-7.989, -1.605, 13.624], [-5.737, -6.277, 13.648], [-11.643, -6.284, 13.608], [-2.046, -1.628, 13.703], [-10.069, -1.97, 14.061], [-7.81, -6.64, 14.08], [-6.348, 2.708, 14.048], [-4.15, -1.979, 14.039], [-5.268, -3.614, 14.633], [-11.168, -3.634, 14.442], [-8.874, -8.335, 14.568], [-7.46, 1.052, 14.597], [-14.119, -0.343, 16.088], [-11.573, -1.131, 16.17], [-17.073, 2.805, 16.382], [-14.527, 2.264, 16.26], [-15.991, -1.944, 16.581], [-13.618, -2.778, 16.372], [-10.98, -3.571, 16.325], [-16.622, 0.391, 15.98], [-17.961, -3.776, 16.339], [-15.458, -4.474, 16.02], [-13.078, -5.229, 16.265], [-18.469, -1.318, 16.19], [-20.001, -5.336, 16.242], [-17.606, -6.325, 16.082], [-15.135, -6.955, 16.257], [-20.489, -2.934, 16.251], [-12.071, 1.31, 16.279], [-17.048, -8.857, 16.246], [-22.522, -4.672, 16.235], [-15.208, 0.718, 18.193], [-12.631, -0.055, 18.266], [-10.103, -0.808, 18.296], [-15.659, 3.195, 18.302], [-17.225, -0.97, 18.337], [-14.518, -1.686, 18.379], [-12.049, -2.513, 18.296], [-17.72, 1.414, 18.292], [-19.115, -2.747, 18.288], [-16.561, -3.485, 18.35], [-14.092, -4.219, 18.308], [-19.738, -0.323, 18.267], [-21.114, -4.435, 18.3], [-18.558, -5.2, 18.278], [-16.08, -5.904, 18.215], [-13.52, -6.686, 18.256], [-20.508, -6.904, 18.3], [-17.991, -7.653, 18.256], [-15.501, -8.4, 18.285], [-16.263, 1.742, 20.306], [-13.714, 1.004, 20.306], [-11.166, 0.267, 20.306], [-8.618, -0.47, 20.306], [-18.245, 0.021, 20.306], [-15.697, -0.716, 20.306], [-13.149, -1.453, 20.306], [-10.6, -2.19, 20.306], [-20.228, -1.699, 20.306], [-17.68, -2.436, 20.306], [-15.131, -3.173, 20.306], [-12.583, -3.91, 20.306], [-22.211, -3.419, 20.306], [-19.662, -4.156, 20.306], [-17.114, -4.893, 20.306], [-14.566, -5.631, 20.306], [-21.645, -5.876, 20.306], [-19.097, -6.614, 20.306], [-16.548, -7.351, 20.306], [-14.187, -0.388, 22.362], [-11.638, -1.125, 22.362], [-17.301, 2.806, 22.362], [-14.752, 2.069, 22.362], [-16.169, -2.108, 22.362], [-13.621, -2.846, 22.362], [-11.073, -3.583, 22.362], [-16.735, 0.349, 22.362], [-18.152, -3.828, 22.362], [-15.604, -4.566, 22.362], [-13.056, -5.303, 22.362], [-18.718, -1.371, 22.362], [-20.135, -5.549, 22.362], [-17.586, -6.286, 22.362], [-15.038, -7.023, 22.362], [-20.7, -3.091, 22.362], [-12.204, 1.332, 22.362], [-17.021, -8.743, 22.362], [-22.683, -4.811, 22.362]]}, "structure_relaxed_by_DFT": {"cell_angstrom": [[-8.21, 4.669, 0.0], [-7.365, -9.338, 0.0], [0.0, 0.0, 27.862]], "elements": ["N", "N", "N", "N", "Ta", "Ta", "Ta", "Ta", "Ta", "Ta", "Ta", "Ta", "N", "N", "N", "N", "Ta", "Ta", "Ta", "Ta", "N", "N", "N", "N", "N", "N", "N", "N", "Ta", "Ta", "Ta", "Ta", "Ta", "Ta", "Ta", "Ta", "N", "N", "N", "N", "Ta", "Ta", "Ta", "Ta", "N", "N", "N", "N", "N", "N", "N", "N", "Ta", "Ta", "Ta", "Ta", "Ta", "Ta", "Ta", "Ta", "N", "N", "N", "N", "Ta", "Ta", "Ta", "Ta", "N", "N", "N", "N", "N", "N", "N", "N", "Ta", "Ta", "Ta", "Ta", "Ta", "Ta", "Ta", "Ta", "N", "N", "N", "N", "Ta", "Ta", "Ta", "Ta", "N", "N", "N", "N", "Cu", "Cu", "Cu", "Cu", "Cu", "Cu", "Cu", "Cu", "Cu", "Cu", "Cu", "Cu", "Cu", "Cu", "Cu", "Cu", "Cu", "Cu", "Cu", "Cu", "Cu", "Cu", "Cu", "Cu", "Cu", "Cu", "Cu", "Cu", "Cu", "Cu", "Cu", "Cu", "Cu", "Cu", "Cu", "Cu", "Cu", "Cu", "Cu", "Cu", "Cu", "Cu", "Cu", "Cu", "Cu", "Cu", "Cu", "Cu", "Cu", "Cu", "Cu", "Cu", "Cu", "Cu", "Cu", "Cu", "Cu", "Cu", "Cu", "Cu", "Cu", "Cu", "Cu", "Cu", "Cu", "Cu", "Cu", "Cu", "Cu", "Cu", "Cu", "Cu", "Cu", "Cu", "Cu", "Cu"], "positions_angstrom": [[-9.774, -2.95, 5.5], [-7.51, -7.619, 5.5], [-6.091, 1.719, 5.5], [-3.827, -2.95, 5.5], [-5.712, -2.812, 6.058], [-11.659, -2.812, 6.058], [-9.395, -7.481, 6.058], [-7.976, 1.857, 6.058], [-8.869, -1.421, 6.386], [-6.605, -6.09, 6.386], [-12.552, -6.09, 6.386], [-2.923, -1.421, 6.386], [-7.35, -4.224, 6.328], [-13.296, -4.224, 6.328], [-3.667, 0.445, 6.328], [-9.614, 0.445, 6.328], [-9.414, -4.6, 6.712], [-15.36, -4.6, 6.712], [-5.731, 0.069, 6.712], [-11.678, 0.069, 6.712], [-7.045, -1.648, 7.314], [-12.992, -1.648, 7.314], [-10.728, -6.317, 7.314], [-9.309, 3.021, 7.314], [-5.132, -3.621, 7.854], [-11.078, -3.621, 7.854], [-8.814, -8.29, 7.854], [-7.396, 1.048, 7.854], [-7.23, -3.505, 8.384], [-13.176, -3.505, 8.384], [-3.547, 1.164, 8.384], [-9.494, 1.164, 8.384], [-10.199, -2.048, 8.793], [-7.935, -6.717, 8.793], [-6.516, 2.621, 8.793], [-4.252, -2.048, 8.793], [-11.096, -0.227, 8.791], [-8.832, -4.896, 8.791], [-14.778, -4.896, 8.791], [-5.149, -0.227, 8.791], [-7.224, -0.623, 9.193], [-4.96, -5.292, 9.193], [-10.907, -5.292, 9.193], [-1.278, -0.623, 9.193], [-8.424, -2.334, 9.752], [-6.16, -7.003, 9.752], [-4.741, 2.336, 9.752], [-2.477, -2.334, 9.752], [-6.553, -4.304, 10.274], [-12.502, -4.3, 10.277], [-2.874, 0.364, 10.281], [-8.822, 0.369, 10.28], [-8.639, -4.193, 10.829], [-14.59, -4.196, 10.837], [-4.96, 0.475, 10.838], [-10.914, 0.476, 10.846], [-5.674, -2.746, 11.232], [-11.614, -2.743, 11.233], [-9.35, -7.42, 11.235], [-7.931, 1.919, 11.24], [-6.565, -0.917, 11.23], [-12.51, -0.919, 11.24], [-10.241, -5.593, 11.217], [-8.832, 3.74, 11.219], [-8.652, -1.304, 11.635], [-6.387, -5.98, 11.632], [-12.332, -5.976, 11.62], [-2.711, -1.31, 11.637], [-9.832, -3.026, 12.163], [-7.578, -7.709, 12.184], [-6.149, 1.641, 12.176], [-3.904, -3.038, 12.181], [-10.235, -0.284, 12.761], [-7.956, -4.969, 12.708], [-13.911, -4.959, 12.729], [-4.28, -0.279, 12.737], [-6.412, -0.225, 13.3], [-4.167, -4.912, 13.318], [-10.079, -4.911, 13.271], [-0.495, -0.248, 13.271], [-7.078, -3.386, 13.701], [-12.999, -3.394, 13.718], [-3.384, 1.292, 13.738], [-9.294, 1.281, 13.719], [-7.981, -1.611, 13.576], [-5.732, -6.288, 13.594], [-11.646, -6.264, 13.57], [-2.05, -1.621, 13.634], [-10.06, -2.001, 14.053], [-7.801, -6.65, 14.063], [-6.345, 2.701, 14.032], [-4.144, -1.991, 14.023], [-5.252, -3.64, 14.577], [-11.166, -3.66, 14.411], [-8.89, -8.338, 14.499], [-7.464, 1.043, 14.547], [-14.158, -0.321, 16.015], [-11.598, -1.136, 16.101], [-17.059, 2.797, 16.323], [-14.525, 2.268, 16.183], [-15.993, -1.957, 16.527], [-13.607, -2.757, 16.283], [-10.99, -3.576, 16.279], [-16.653, 0.365, 15.86], [-17.949, -3.806, 16.249], [-15.411, -4.471, 15.958], [-13.036, -5.213, 16.189], [-18.492, -1.345, 16.106], [-20.011, -5.332, 16.187], [-17.62, -6.331, 15.997], [-15.168, -6.957, 16.173], [-20.498, -2.95, 16.173], [-12.072, 1.296, 16.222], [-17.055, -8.876, 16.172], [-22.535, -4.682, 16.167], [-15.228, 0.725, 18.093], [-12.641, -0.047, 18.177], [-10.114, -0.804, 18.206], [-15.66, 3.205, 18.216], [-17.242, -0.968, 18.241], [-14.52, -1.673, 18.282], [-12.06, -2.5, 18.209], [-17.728, 1.42, 18.203], [-19.116, -2.741, 18.182], [-16.568, -3.49, 18.25], [-14.088, -4.207, 18.212], [-19.742, -0.317, 18.188], [-21.124, -4.427, 18.215], [-18.562, -5.193, 18.185], [-16.084, -5.897, 18.127], [-13.537, -6.685, 18.149], [-20.516, -6.903, 18.207], [-17.996, -7.647, 18.167], [-15.509, -8.398, 18.184], [-16.271, 1.742, 20.19], [-13.723, 1.005, 20.19], [-11.174, 0.268, 20.19], [-8.626, -0.47, 20.19], [-18.254, 0.022, 20.19], [-15.705, -0.715, 20.19], [-13.157, -1.452, 20.19], [-10.609, -2.19, 20.19], [-20.236, -1.698, 20.19], [-17.688, -2.435, 20.19], [-15.14, -3.173, 20.19], [-12.591, -3.91, 20.19], [-22.219, -3.418, 20.19], [-19.67, -4.156, 20.19], [-17.122, -4.893, 20.19], [-14.574, -5.63, 20.19], [-21.653, -5.876, 20.19], [-19.105, -6.613, 20.19], [-16.557, -7.35, 20.19], [-14.195, -0.388, 22.246], [-11.647, -1.125, 22.246], [-17.309, 2.807, 22.246], [-14.761, 2.07, 22.246], [-16.178, -2.108, 22.246], [-13.629, -2.845, 22.246], [-11.081, -3.582, 22.246], [-16.743, 0.35, 22.246], [-18.16, -3.828, 22.246], [-15.612, -4.565, 22.246], [-13.064, -5.302, 22.246], [-18.726, -1.371, 22.246], [-20.143, -5.548, 22.246], [-17.595, -6.285, 22.246], [-15.046, -7.023, 22.246], [-20.708, -3.091, 22.246], [-12.212, 1.333, 22.246], [-17.029, -8.743, 22.246], [-22.691, -4.811, 22.246]]}, "run_times": ["search of a film's placings with PET-MAD (172 atoms): 184 s on 16 vCPUs (AMD EPYC).", "r²SCAN+rVV10 relaxation of a slab, 5 runs (76 to 172 atoms): 86 to 716 s each on 16 vCPUs (AMD EPYC, Intel Xeon)."]}